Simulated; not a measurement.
{"material": "amorphous SiO₂/largely crystalline HfO₂ with an oxide layer of 50% Dy and 50% Pr", "family": "dipole layers between amorphous silica and largely crystalline hafnia", "design": {"dopant": "Pr", "codopant": "Dy", "share": 50}, "added_cations_1e14_per_cm2": {"Dy": 3.63, "Pr": 3.63}, "method": "Learned potentials made this structure. NEP89 quenched the two films, and PET-MAD relaxed them, and then, with every mass set to 25 u, melted the middle of the stack at 5000 K, held it at 3200 K for 4.5 ps, cooled it to 1400 K in 9 ps and then to 100 K, and relaxed it. r²SCAN in our DFT code at 500 eV (PAW, Γ point, dipole correction) then relaxed it for up to 12 steps, towards 0.12 eV/Å. Atoms tagged 0 stayed where the potentials put them, and those tagged 2 moved as one body. The undoped stacks' and crystalline oxides' values were calculated beforehand in our DFT code, with the same PAW files. A threshold shift is the vacuum step of a blank, which is the same stack with a layer of HfO₂, less this stack's. The learned potential is poor for open 4f shells, so it melted Y in place of Dy, and only the DFT relaxation tells the two apart. There Dy is trivalent, with its 4f electrons held in the core, so their levels are left out of the gap. The learned potential is poor for open 4f shells, so it melted La in place of Pr, and only the DFT relaxation tells the two apart. There Pr is trivalent, with its 4f electrons held in the core, so their levels are left out of the gap.", "check_against_measurements": "This method missed its check: for six elements, differences between mean shifts were 0.32 V off, where 0.25 was allowed and predicting no change gives 0.44. That supports a large change's direction, and not its size. The other quantities are unchecked. Measured with Dy alone, in other stacks: about −0.25 V from a 1 nm cap, of which an unknown share reached the interface (Van Elshocht et al., Journal of Vacuum Science and Technology B 27, 209, 2009). No measured shift was compared for Pr.", "limits": "There is no silicon channel, gate metal or fixed charge, and the layer was put at the interface by hand. The potentials have no explicit long-range electrostatics. PET-MAD's energies favour large dipoles more than r²SCAN's do, so it probably exaggerates differences between layers. The slab's free faces can set its gap. The melt's height is fixed by an assumed volume for each oxide, which the added thickness mostly repeats.", "note": "This is one small glass. Its step scatters from glass to glass by 0.6 to 1.2 V, depending on the layer, so only the mean of many is a prediction. A state's shares are as our DFT code divides it among the atoms, and another division would give other shares.", "caution": "Some of these results are doubtful; see the notes after them.", "zero_of_the_shifts": "The blank only adds HfO₂ to HfO₂, which should shift nothing, yet its vacuum step lies 0.26 ± 0.05 V from that of the stack with no layer, for an unknown cause. So the zero of these shifts is unsure by about that much, and those from the blank were mostly more negative than the measured ones.", "threshold_shift_of_all_cells_V": {"mean": -0.549, "standard_error": 0.068, "cells": 128, "mean_from_the_stack_with_no_layer": -0.284}, "r2SCAN": {"vacuum_step_hafnia_less_silica_eV": -1.278, "slab_gap_eV": 4.08, "highest_filled_state_shares": {"O": 0.96, "Si": 0.0, "Hf": 0.04, "Dy": 0.0, "Pr": 0.0}, "lowest_empty_state_shares": {"O": 0.6, "Si": 0.03, "Hf": 0.15, "Dy": 0.12, "Pr": 0.09}, "threshold_shift_V": -0.424, "largest_force_left_eV_per_angstrom": 0.098, "dopants": {"Dy": {"effective_coordination_number": 4.23, "oxygen_bond_angstrom": 2.174, "share_of_its_oxygens_on_Si": 0.63, "share_of_its_oxygens_on_Hf": 0.37}, "Pr": {"effective_coordination_number": 5.66, "oxygen_bond_angstrom": 2.404, "share_of_its_oxygens_on_Si": 0.2, "share_of_its_oxygens_on_Hf": 0.75}}, "Si_O_Si_bridges": 42, "oxygens_on_one_Si": 12, "O_O_bonds": 0}, "structure_from_the_learned_potentials": {"cell_angstrom": [10.5, 10.5, 29.0], "elements": "O O O O O Si Si Si Si O Si Si O O O O O O O O Si Si O O Si Si O O O O Si O O Si Si O O Si O O Si Si Si Si O Si O O O O O O Si Si O O O Si O O O O O Si O O O O O Si O O Hf O Hf Hf Hf Hf O O O O O O O O O O O Hf O O O O O O O O O O O O O O Hf Hf Hf O O O O O Hf Hf Hf O O O O O Hf Hf Hf Hf Hf Hf O Hf O Hf Hf O O O O O Hf Hf O O Hf O O O O Dy Pr O O O Pr Dy O O Pr O Dy O Dy O O Pr O O", "tags": "01101001111001001110010101100011110000111111101110000111000000000011100122111121112121122122212112121221121221212121121212212222112211112122211211111111111111111111", "positions_angstrom": [[1.5, 6.109, 8.437], [5.635, 2.777, 12.642], [7.415, 3.69, 15.627], [9.453, 1.032, 5.11], [9.689, 7.503, 14.218], [4.208, 8.184, 6.115], [9.647, 2.476, 5.905], [8.662, 8.314, 13.115], [0.416, 6.476, 13.858], [3.923, 9.479, 10.471], [7.062, 4.266, 9.361], [3.072, 6.487, 8.303], [7.533, 4.379, 7.806], [6.118, 5.478, 12.383], [8.498, 3.562, 5.491], [2.8, 2.696, 7.429], [1.964, 1.546, 9.63], [0.016, 1.99, 11.27], [5.711, 7.711, 11.204], [9.347, 2.106, 7.468], [7.524, 4.675, 6.22], [10.434, 5.188, 11.087], [7.769, 8.031, 7.548], [1.04, 4.185, 10.401], [6.704, 9.218, 7.578], [0.231, 7.049, 8.805], [8.122, 7.171, 12.092], [3.265, 4.152, 5.344], [8.193, 6.123, 5.835], [9.105, 8.671, 5.308], [1.489, 2.666, 10.798], [7.478, 8.768, 14.127], [9.16, 0.462, 9.592], [6.384, 1.44, 12.221], [9.963, 10.041, 5.621], [0.976, 9.902, 5.102], [5.645, 8.907, 6.393], [2.952, 1.328, 8.293], [5.923, 0.812, 10.77], [2.686, 2.796, 11.815], [6.82, 6.517, 11.379], [4.151, 7.907, 10.84], [8.97, 2.718, 11.26], [3.354, 6.989, 13.595], [9.9, 6.102, 9.874], [2.338, 2.895, 5.872], [9.556, 9.389, 12.368], [3.708, 6.737, 9.797], [7.236, 5.777, 10.012], [3.351, 7.867, 7.468], [0.69, 3.065, 5.74], [9.98, 10.101, 7.243], [4.397, 5.188, 5.983], [5.116, 10.374, 9.751], [5.962, 9.217, 9.013], [3.196, 7.633, 12.128], [5.934, 4.643, 5.78], [2.359, 10.478, 5.717], [3.961, 5.355, 7.551], [3.424, 9.337, 5.295], [2.252, 0.192, 7.349], [2.692, 1.472, 5.122], [4.458, 0.77, 8.557], [8.807, 7.499, 6.441], [10.143, 7.243, 7.305], [4.354, 6.725, 5.368], [0.621, 8.398, 9.555], [8.186, 3.184, 9.936], [5.581, 3.809, 9.746], [9.003, 0.622, 8.025], [7.481, 0.161, 7.595], [1.875, 7.095, 14.351], [4.052, 4.902, 23.47], [5.202, 3.152, 23.894], [8.324, 8.347, 19.84], [5.771, 6.691, 18.074], [5.289, 9.634, 14.649], [0.417, 10.149, 18.689], [10.452, 3.161, 23.898], [3.546, 10.478, 15.148], [1.751, 6.639, 20.174], [9.824, 1.346, 18.154], [2.76, 3.159, 23.845], [1.809, 8.625, 18.252], [5.522, 4.903, 22.08], [6.953, 5.014, 18.289], [6.911, 6.714, 20.246], [5.521, 8.404, 22.078], [10.448, 10.16, 23.893], [2.964, 1.364, 16.383], [8.007, 10.159, 23.844], [8.049, 8.408, 21.886], [5.523, 1.406, 22.075], [1.682, 10.217, 20.282], [2.757, 10.156, 23.841], [7.089, 8.447, 18.29], [4.029, 2.898, 15.866], [2.801, 1.411, 21.886], [1.972, 4.669, 18.121], [2.799, 8.41, 21.881], [4.665, 5.444, 16.818], [5.199, 10.155, 23.891], [5.197, 6.653, 23.893], [4.243, 10.142, 19.986], [3.177, 8.321, 19.691], [1.387, 10.161, 22.368], [3.192, 1.368, 19.793], [8.05, 4.907, 21.889], [10.448, 6.657, 23.894], [7.076, 1.224, 18.217], [8.005, 6.661, 23.844], [4.24, 6.403, 19.548], [6.641, 3.155, 22.369], [8.308, 1.449, 19.763], [1.391, 3.161, 22.37], [9.491, 3.244, 19.814], [9.455, 10.103, 20.055], [8.052, 1.41, 21.887], [1.855, 1.237, 18.217], [8.009, 3.158, 23.845], [3.069, 4.824, 19.823], [4.05, 8.404, 23.467], [9.3, 8.408, 23.472], [8.166, 4.862, 19.817], [6.637, 6.655, 22.369], [9.303, 4.907, 23.473], [2.756, 6.66, 23.837], [4.055, 1.405, 23.469], [9.393, 6.583, 19.654], [0.522, 3.017, 18.458], [6.638, 10.156, 22.368], [0.272, 8.41, 22.082], [1.667, 3.07, 20.207], [7.004, 3.116, 20.245], [9.389, 4.198, 11.898], [4.536, 7.749, 14.388], [9.304, 1.41, 23.473], [5.742, 10.1, 18.483], [0.273, 1.414, 22.082], [2.801, 4.905, 21.884], [1.386, 6.659, 22.365], [6.919, 10.137, 20.236], [6.229, 9.934, 16.332], [0.271, 4.909, 22.08], [6.873, 6.89, 16.268], [8.03, 8.629, 16.264], [0.507, 6.652, 18.115], [0.245, 5.164, 14.787], [9.696, 8.696, 17.813], [3.692, 5.393, 13.636], [2.617, 4.654, 15.743], [9.526, 3.566, 15.629], [8.024, 1.784, 12.184], [4.558, 8.424, 18.137], [6.116, 5.389, 14.744], [4.344, 1.068, 17.866], [4.467, 4.091, 11.573], [9.877, 4.44, 17.516], [0.156, 10.087, 10.698], [0.531, 6.138, 12.28], [5.997, 0.309, 13.293], [5.848, 3.101, 17.571], [1.215, 2.655, 16.156], [4.181, 3.171, 19.522]]}, "structure_after_r2SCAN": {"cell_angstrom": [10.5, 10.5, 29.0], "elements": "O O O O O Si Si Si Si O Si Si O O O O O O O O Si Si O O Si Si O O O O Si O O Si Si O O Si O O Si Si Si Si O Si O O O O O O Si Si O O O Si O O O O O Si O O O O O Si O O Hf O Hf Hf Hf Hf O O O O O O O O O O O Hf O O O O O O O O O O O O O O Hf Hf Hf O O O O O Hf Hf Hf O O O O O Hf Hf Hf Hf Hf Hf O Hf O Hf Hf O O O O O Hf Hf O O Hf O O O O Dy Pr O O O Pr Dy O O Pr O Dy O Dy O O Pr O O", "tags": "01101001111001001110010101100011110000111111101110000111000000000011100122111121112121122122212112121221121221212121121212212222112211112122211211111111111111111111", "positions_angstrom": [[1.5, 6.109, 8.437], [5.72, 2.681, 12.747], [7.736, 3.01, 15.398], [9.453, 1.032, 5.11], [9.904, 7.244, 14.13], [4.208, 8.184, 6.115], [9.647, 2.476, 5.905], [8.91, 8.073, 12.992], [0.667, 6.211, 13.891], [3.977, 9.405, 10.522], [7.1, 4.212, 9.344], [3.072, 6.487, 8.303], [7.533, 4.379, 7.806], [6.22, 5.337, 12.278], [8.498, 3.562, 5.491], [2.8, 2.696, 7.429], [1.992, 1.5, 9.636], [0.055, 1.934, 11.269], [5.831, 7.65, 11.195], [9.347, 2.106, 7.468], [7.524, 4.675, 6.22], [10.517, 5.103, 11.071], [7.769, 8.031, 7.548], [1.083, 4.094, 10.332], [6.704, 9.218, 7.578], [0.231, 7.031, 8.804], [8.306, 6.992, 11.954], [3.265, 4.152, 5.344], [8.193, 6.123, 5.835], [9.105, 8.671, 5.308], [1.521, 2.603, 10.802], [7.702, 8.491, 13.972], [9.183, 0.456, 9.593], [6.459, 1.338, 12.257], [9.963, 10.041, 5.621], [0.976, 9.902, 5.102], [5.645, 8.907, 6.393], [2.952, 1.328, 8.293], [5.882, 0.812, 10.799], [2.694, 2.706, 11.847], [6.916, 6.424, 11.331], [4.252, 7.825, 10.86], [9.014, 2.661, 11.218], [3.582, 6.678, 13.586], [9.966, 6.07, 9.909], [2.338, 2.895, 5.872], [9.798, 9.202, 12.33], [3.754, 6.721, 9.776], [7.269, 5.735, 9.928], [3.351, 7.867, 7.468], [0.69, 3.065, 5.74], [9.98, 10.101, 7.243], [4.397, 5.188, 5.983], [5.105, 10.358, 9.764], [5.971, 9.222, 9.016], [3.377, 7.446, 12.174], [5.934, 4.643, 5.78], [2.359, 10.478, 5.717], [3.961, 5.355, 7.551], [3.424, 9.337, 5.295], [2.252, 0.192, 7.349], [2.692, 1.472, 5.122], [4.458, 0.77, 8.557], [8.807, 7.499, 6.441], [10.143, 7.243, 7.305], [4.354, 6.725, 5.368], [0.644, 8.382, 9.523], [8.241, 3.147, 9.901], [5.637, 3.706, 9.726], [9.003, 0.622, 8.025], [7.481, 0.161, 7.595], [2.118, 6.829, 14.367], [4.495, 4.109, 23.195], [5.645, 2.358, 23.62], [8.704, 7.58, 19.562], [6.162, 5.945, 17.836], [5.646, 9.165, 14.442], [0.779, 9.374, 18.439], [10.895, 2.367, 23.624], [3.816, 9.891, 14.884], [2.146, 5.866, 19.906], [10.171, 0.573, 17.923], [3.203, 2.365, 23.57], [2.157, 7.846, 17.976], [5.965, 4.109, 21.806], [7.261, 4.229, 18.052], [7.302, 5.942, 19.956], [5.964, 7.611, 21.803], [10.891, 9.366, 23.618], [3.251, 0.726, 16.136], [8.449, 9.365, 23.569], [8.491, 7.614, 21.612], [5.966, 0.612, 21.801], [2.094, 9.428, 19.992], [3.2, 9.362, 23.566], [7.418, 7.696, 18.035], [4.345, 2.25, 15.659], [3.244, 0.617, 21.611], [2.28, 3.954, 17.85], [3.242, 7.616, 21.606], [4.995, 4.778, 16.528], [5.642, 9.361, 23.616], [5.64, 5.859, 23.618], [4.62, 9.403, 19.736], [3.533, 7.568, 19.413], [1.83, 9.367, 22.093], [3.563, 0.622, 19.502], [8.493, 4.113, 21.614], [10.891, 5.864, 23.62], [7.417, 0.474, 17.97], [8.448, 5.868, 23.569], [4.622, 5.629, 19.268], [7.083, 2.361, 22.094], [8.68, 0.661, 19.501], [1.833, 2.368, 22.095], [9.896, 2.43, 19.636], [9.868, 9.318, 19.829], [8.495, 0.617, 21.613], [2.171, 0.506, 17.95], [8.452, 2.365, 23.57], [3.433, 4.083, 19.544], [4.492, 7.61, 23.192], [9.743, 7.614, 23.197], [8.575, 4.066, 19.511], [7.079, 5.861, 22.094], [9.746, 4.114, 23.198], [3.198, 5.866, 23.562], [4.498, 0.611, 23.194], [9.768, 5.814, 19.467], [0.853, 2.26, 18.233], [7.081, 9.362, 22.094], [0.714, 7.616, 21.807], [2.07, 2.294, 19.928], [7.406, 2.333, 19.967], [9.444, 4.13, 11.874], [4.874, 7.28, 14.319], [9.746, 0.616, 23.198], [6.08, 9.358, 18.249], [0.716, 0.62, 21.807], [3.244, 4.111, 21.609], [1.828, 5.865, 22.09], [7.33, 9.36, 19.967], [6.506, 9.253, 16.159], [0.714, 4.115, 21.805], [7.327, 6.132, 15.996], [8.347, 7.949, 16.048], [0.82, 5.898, 17.897], [0.487, 4.921, 14.874], [10.008, 7.923, 17.608], [3.804, 5.055, 13.516], [2.952, 4.022, 15.556], [9.832, 3.103, 15.457], [8.076, 1.724, 12.134], [4.915, 7.666, 17.904], [6.352, 4.663, 14.539], [4.654, 0.328, 17.592], [4.537, 3.924, 11.539], [10.075, 3.733, 17.45], [0.234, 10.069, 10.646], [0.744, 5.898, 12.303], [6.221, 0.147, 13.281], [6.19, 2.327, 17.307], [1.47, 2.062, 15.933], [4.545, 2.437, 19.194]]}, "notes_on_the_results": {"known_limit": "Where our DFT code holds a lanthanide's 4f shell in the core, it uses pslibrary's PAW files with an added f projector. That projector was set by agreement with VASP, so a repeat in VASP isn't wholly independent. "}, "run_times": ["melt and quench of 2 cells with the learned potential PET-MAD, 64 runs (164 atoms): 3,172 to 6,674 s each on 4 vCPUs (AMD EPYC, Intel Xeon).", "r²SCAN relaxation in our DFT code, 128 runs (164 atoms): 151 to 1,107 s each on 16 vCPUs (AMD EPYC, Intel Xeon).", "HSE06 single point in our DFT code, 4 runs (164 atoms): 592 to 872 s each on 16 vCPUs (AMD EPYC, Intel Xeon)."]}